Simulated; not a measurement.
{"formula": "Sr2Ir2Ga3", "space_group": "C2/m", "property": "plasma frequency and Fermi velocity", "method": {"name": "r²SCAN", "program": "The DFT code and BoltzTraP2 26.3.1", "known_error": "In our tests on 28 metals, its plasma frequencies missed the measured ones by 13% in the median and were mostly too high, most of all in the magnets Fe and FeSn, at 1.7 and 2.6 times the measured."}, "notes": ["BoltzTraP2 interpolated the bands from 1016 irreducible k-points. The sums over the Fermi surface are at 300 K, without spin–orbit coupling. The plasma frequency is Drude's, unscreened. All electrons are taken to have one mean free path λ, which isn't calculated. Correlations that make electrons heavier are left out."], "values": {"plasma_frequency_eV": 3.17, "rms_fermi_velocity_1e5_m_per_s": 4.46, "resistivity_times_mean_free_path_1e-16_ohm_m2": 23.5, "lowest_plasma_frequency_eV": 2.46, "highest_plasma_frequency_eV": 3.9, "resistivity_times_mean_free_path_along_best_axis_1e-16_ohm_m2": 16.9, "resistivity_times_mean_free_path_along_worst_axis_1e-16_ohm_m2": 37.0}, "structure": {"cell": {"a": 11.177, "b": 4.041, "c": 7.576, "beta": 119.01}, "sites": [["Sr", "4i", 0.3593, 0, 0.237], ["Ir", "4i", 0.3767, 0, 0.7936], ["Ga", "2a", 0, 0, 0], ["Ga", "4i", 0.1568, 0, 0.4408]], "relaxed_in": "r²SCAN", "starting_structure": "a calculated one from the Alexandria database"}, "ground_state": {"method": "r²SCAN", "program": "dft", "energy_above_hull_meV_per_atom": 24, "magnetic_order": "none"}, "notes_on_the_results": {"notes": ["The plasma frequency is 3.90 eV along b, 2.97 at 23° from the normal to the ab plane and 2.46 along [10−1], with a root mean square of 3.17. On their own k-mesh, these sums have 0.41 states per eV and atom at the Fermi level.", "The resistivity times λ is 16.9 × 10⁻¹⁶ Ω m² along b, 23.9 at 24° from [101] and 37.0 along [10−1], with a harmonic mean of 23.5."]}, "run_times": {"this_property": ["r²SCAN single point with band energies, 5 runs (7 atoms, 288 k-points): from 9 s (bands at 144 k-points) to 17 s (bands at 320 k-points) on 16 vCPUs (AMD EPYC), summing to 64 s.", "BoltzTraP2, band interpolation and Boltzmann transport, 3 runs (7 atoms): from 3 s (3 bands, 144 irreducible k-points) to 7 s (4 bands, 1,016 irreducible k-points) on 4 vCPUs (AMD EPYC), summing to 15 s.", "Together these used 18 vCPU-minutes."]}}